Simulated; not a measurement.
{"material": "amorphous Ge₂₈Sb₁₀Se₆₂", "family": "selector and phase-change alloys", "design": {"base": "Se", "second": "Sb", "second_percent": 10, "third": "Ge", "third_percent": 28, "fourth": null, "fourth_percent": 0}, "nominal_atomic_percent": {"Ge": 28.0, "Sb": 10.0, "Se": 62.0}, "method": "A learned potential (a NEP) cooled 6 melts of about 100 atoms (starting temperature 1200 K) at 0.7 K/ps, under 0.3 GPa, and another, PET-MAD, annealed them. r²SCAN+rVV10 then relaxed each glass's atoms and volume at 0 K. The melts were cooled under a load, which was chosen to bring six trial glasses near their measured densities. So fast a quench leaves more disorder than a real glass has, and the composition may really crystallise or unmix. VASP then calculated the cells in r²SCAN+rVV10 at one k-point, without spin. A cell counts as relaxed if no force is over 0.15 eV/Å. A learned potential proposes how the ions follow a strain or a field, and directions in which it slides are pinned. That can leave one cell's modulus a fifth too high. The moduli are Voigt's averages, an upper bound. Neighbours are counted within 0.4 Å of the sum of their covalent radii but not across four-membered rings, and their means are over the atoms. The mean bond length averages each kind of bond's median. The formation energy is from the elements' crystals and molecules, whose runs had their own cutoff and k-meshes, with no correction. The electrons' responses are plain r²SCAN's. The spectrum is of independent electrons on a finer mesh, with the empty bands raised by HSE06's shift. Tauc's line is fitted where α is 100,000 to 400,000 per cm. The index is at 1550 nm, from that spectrum alone. The index leaves out the defects' absorption, below the Tauc gap or under 0.25 eV in r²SCAN. A nearly gapless cell's index can be a fifth from the others'.", "check_against_measurements": {"summary": "Against measurements on chalcogenide films and glasses, this method's mean error, and its root-mean-square error in a change, were: density 3% low and 4% (32 cases, and 1 with no value); Young's modulus 14% low and 20% (32 cases); index 7% high and 11% (18 cases); dielectric constant κ 4% high and 24% (8 cases, and 2 with no value); Tauc gap 22% low and 29% (27 cases). Over amorphous materials of all sorts, they were 1% high and 2% for 50 bond lengths, and 1% high and 13% for 53 coordination numbers. Between like materials the Tauc gap did no better than predicting no change. There were too few cases to judge dielectric constant κ. No formation energy or thermal conductivity was compared.", "properties": {"density": {"bar": "met", "least_change_taken_as_resolved": "10%"}, "Young's modulus": {"bar": "missed, with an error in a change of 20%, against a bar of 13% and 44% for predicting no change", "least_change_taken_as_resolved": "22%"}, "refractive index": {"bar": "missed, with an error in a change of 11%, against a bar of 3.5% and 22% for predicting no change", "least_change_taken_as_resolved": "13%"}, "mean bond length": {"bar": "missed, with an error in a change of 2.7% among films, against a bar of 2% and 22% for predicting no change", "least_change_taken_as_resolved": "4%"}, "mean coordination number": {"bar": "missed, with an error in a change of 13% (15% among films), against a bar of 10% and 69% for predicting no change", "least_change_taken_as_resolved": "17%"}}, "failed": {"Tauc gap, between like materials": "an error in a change of 29%, against a bar of 9% and 24% for predicting no change"}}, "remarks": ["Tauc's line is fitted to the cells' mean r²SCAN spectrum of independent electrons, raised by that much, where α is 100,000 to 400,000 cm⁻¹."], "density_g_per_cm3": {"mean": 4.479, "standard_error": 0.016, "cells": 6}, "youngs_modulus_gpa": {"mean": 17.075, "standard_error": 1.014, "cells": 6}, "refractive_index": {"mean": 2.768, "standard_error": 0.022, "cells": 4}, "static_dielectric_constant": {"mean": 14.347, "standard_error": 0.799, "cells": 4}, "tauc_gap_ev": {"mean": 1.459, "standard_error": 0.093, "cells": 4}, "mean_coordination": {"mean": 2.65, "standard_error": 0.012, "cells": 6}, "mean_bond_length_angstrom": {"mean": 2.449, "standard_error": 0.001, "cells": 6}, "formation_energy_ev_per_atom": {"mean": -0.191, "standard_error": 0.005, "cells": 6}, "reuss_lower_bound_on_youngs_modulus_gpa": 13.975, "neighbours": {"Ge": {"Ge": {"number": 0.024, "median_distance_angstrom": 2.428}, "Sb": {"number": 0.036, "median_distance_angstrom": 2.712}, "Se": {"number": 3.625, "median_distance_angstrom": 2.388}}, "Sb": {"Ge": {"number": 0.1, "median_distance_angstrom": 2.712}, "Sb": {"number": 0.067, "median_distance_angstrom": 2.968}, "Se": {"number": 2.933, "median_distance_angstrom": 2.644}}, "Se": {"Ge": {"number": 1.637, "median_distance_angstrom": 2.388}, "Sb": {"number": 0.473, "median_distance_angstrom": 2.644}}}, "spectrum": {"note": "Near and below the gap it includes the defect states that so fast a quench leaves.", "photon_energy_ev": [0.5, 1.0, 1.5, 2.0, 2.5, 3.0, 3.5, 4.0, 4.5], "epsilon_2": [0.0, 0.191, 0.487, 2.021, 3.926, 5.994, 7.542, 8.274, 8.849]}, "notes_on_the_results": {"remarks": ["HSE06's highest filled and lowest empty levels at Γ, which may be a defect's, lie 1.31, 1.04, 1.56, 1.70 eV apart in the cells. It puts the six levels on each side of the gap 0.47 eV further apart, on average, than r²SCAN does.", "The cells' own indices are 2.810, 2.794, 2.751, 2.714, and those cells' mean density is 4.495 g/cm³."]}, "run_times": ["melt and quench on a learned NEP in LAMMPS, and an anneal on PET-MAD-S 1.6, 6 runs (100 atoms): 670 to 726 s each on 4 vCPUs (Intel Xeon).", "r²SCAN+rVV10 relaxation in VASP, 6 runs (100 atoms): 1,303 to 2,041 s each on 16 vCPUs (AMD EPYC).", "r²SCAN response to a field in VASP, 4 runs (100 atoms): 1,298 to 1,922 s each on 16 vCPUs (AMD EPYC, Intel Xeon).", "r²SCAN+rVV10 force constants in VASP, 4 runs (100 atoms): 630 to 994 s each on 16 vCPUs (AMD EPYC, Intel Xeon).", "r²SCAN+rVV10 elastic constants in VASP, 6 runs (100 atoms): 740 to 1,706 s each on 16 vCPUs (AMD EPYC, Intel Xeon).", "HSE06 levels in VASP, 4 runs (100 atoms): 155 to 251 s each on 16 vCPUs (AMD EPYC, Intel Xeon).", "r²SCAN optical spectrum in VASP, 4 runs (100 atoms): 351 to 763 s each on 16 vCPUs (AMD EPYC, Intel Xeon)."]}